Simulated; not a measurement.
{"formula": "CsLiCeSe3", "space_group": "P2_1/m", "property": "effective masses", "method": {"name": "r²SCAN+rVV10 without spin–orbit coupling or phonons, as the bare bands' conductivity masses, averaged over each edge's carriers at 300 K", "program": "The DFT code and BoltzTraP2 26.3.1"}, "notes": ["A carrier's mass is the harmonic mean over directions.", "The distance to the next band is the least at one k-point, among the states within 0.1 eV of the edge.", "A density-of-states mass gives the effective density of states at 300 K, and can lie under the conductivity mass where a band isn't parabolic.", "Values are capped at 50 mₑ. A heavier mass is only rough, and the interpolation's noise can make it far too light.", "Coordinates of k are in the reciprocal axes of the conventional cell.", "The remaining notes are on the crystal's structure and ground state.", "r²SCAN leaves the 4f electron of trivalent Ce at the Fermi level, which can make an insulator a metal. A partly filled 4f shell has several states in r²SCAN, and a calculation can end in one that is up to 0.1 eV per atom above the lowest."], "caution": "Some of these results are doubtful; see the notes after them.", "structure": {"cell": {"a": 9.39, "b": 4.32, "c": 9.927, "beta": 109.03}, "sites": [["Cs", "2e", 0.2171, 0.25, 0.2618], ["Li", "2e", 0.0789, 0.25, 0.5976], ["Ce", "2e", 0.6825, 0.25, 0.153], ["Se", "2e", 0.1278, 0.25, 0.8681], ["Se", "2e", 0.5252, 0.25, 0.8485], ["Se", "2e", 0.8002, 0.25, 0.4464]], "relaxed_in": "r²SCAN+rVV10", "starting_structure": "a calculated one from the Alexandria database"}, "values": {"electron_mass_mₑ": "over 50", "electron_masses_by_direction_mₑ": {"along b": 30, "at 12° from the normal to the bc plane": "over 50", "at 12° from c": "over 50"}, "electron_density_of_states_mass_mₑ": 26, "effective_density_of_conduction_states_at_300_K_per_cm3": 3.3e+21, "conduction_bottom_at": "Γ", "distance_to_the_next_conduction_band_eV": 0.0, "hole_mass_mₑ": 5.1, "hole_masses_by_direction_mₑ": {"at 7° from c": 3.5, "along b": 3.8, "at 7° from the normal to the bc plane": 25}, "hole_density_of_states_mass_mₑ": 5.7, "effective_density_of_valence_states_at_300_K_per_cm3": 3.5e+20, "valence_top_at": "Γ", "distance_to_the_next_valence_band_eV": 0.12}, "ground_state": {"method": "r²SCAN+rVV10", "program": "dft", "energy_above_hull_meV_per_atom": 23, "magnetic_order": "none"}, "notes_on_the_results": {"notes": ["Electrons, whose edge lies at Γ: 30.2 mₑ along b, 2000 at 12° from the normal to the bc plane and 4000 at 12° from c, with a harmonic mean of 88. Their density-of-states mass, with all bands and valleys, is 25.9 mₑ. At the edge's own wavevector, the next band lies 0.04 eV higher. Among the states within 0.1 eV of the edge, that vertical distance falls to zero.", "HSE06 puts the conduction bottom at zone-boundary point k = (0, 0.5, 0.5), so the electrons' masses may differ from these.", "With spin–orbit coupling the conduction bottom is at a point near k = (0.5, 0.46, −0.5), so the electrons' masses may differ from these.", "The conduction band may be cerium's 4f, which r²SCAN misplaces.", "The remaining notes are on the crystal's structure and ground state.", "At its size, the gap in r²SCAN+rVV10 is typically 20 to 40% too narrow, by our tests, and can be under half the real one.", "Its Ce comes out tetravalent, with no moment, which is doubtful in a compound without N, O, F or Cl: in our tests Ce was trivalent in all 30 such compounds that had a gap and a measured structure, though most of their formulas ask for that. So the real crystal, if it exists, may have moments on Ce, and then a narrower gap or none, whatever the method's usual error."], "on_the_method": {"known_error": "We have no test on bands as narrow as its electrons' and holes', whose masses depend strongly on the functional, and whose real carriers often hop as small polarons."}}, "run_times": {"this_property": ["r²SCAN+rVV10 single point with band energies, 5 runs (12 atoms, 24 k-points): from 6 s (bands at 46 k-points) to 20 s (bands at 320 k-points) on 16 vCPUs (AMD EPYC), summing to 68 s.", "BoltzTraP2, band interpolation and Boltzmann transport (12 atoms, 20 bands, 377 irreducible k-points): 7 s on 4 vCPUs (AMD EPYC).", "Together these used 19 vCPU-minutes."]}}